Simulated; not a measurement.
{"formula": "In3OCl7", "space_group": "P3m1", "property": "effective masses", "method": {"name": "r²SCAN+rVV10 without spin–orbit coupling or phonons, as the bare bands' conductivity masses, averaged over each edge's carriers at 300 K", "program": "The DFT code and BoltzTraP2 26.3.1", "known_error": "We have no test on bands as narrow as its holes', whose masses depend strongly on the functional, and whose real carriers often hop as small polarons, while in our tests the electrons' masses of 12 semiconductors were 8% off HSE06's."}, "notes": ["A carrier's mass is the harmonic mean over directions.", "The distance to the next band is the least at one k-point, among the states within 0.1 eV of the edge.", "The remaining notes are on the crystal's structure and ground state.", "The gap of a halide in r²SCAN+rVV10 is typically 25 to 35% too narrow, by our tests."], "values": {"electron_mass_mₑ": 0.4, "electron_masses_by_direction_mₑ": {"in the ab plane": 0.36, "along c": 0.52}, "electron_density_of_states_mass_mₑ": 0.4, "effective_density_of_conduction_states_at_300_K_per_cm3": 6.3e+18, "conduction_bottom_at": "Γ", "distance_to_the_next_conduction_band_eV": 1.17, "hole_mass_mₑ": 8.7, "hole_masses_by_direction_mₑ": {"in the ab plane": 6.4, "along c": 31}, "hole_density_of_states_mass_mₑ": 21, "effective_density_of_valence_states_at_300_K_per_cm3": 2.4e+21, "valence_top_at": "Γ", "distance_to_the_next_valence_band_eV": 0.0}, "structure": {"cell": {"a": 7.192, "c": 5.832}, "sites": [["In", "3d", 0.1555, 0.8445, 0], ["O", "1a", 0, 0, 0.141], ["Cl", "1b", "1/3", "2/3", 0.7481], ["Cl", "3d", 0.4979, 0.5021, 0.2336], ["Cl", "3d", 0.8325, 0.1675, 0.7341]], "relaxed_in": "r²SCAN+rVV10", "starting_structure": "a calculated one from the Alexandria database"}, "ground_state": {"method": "r²SCAN+rVV10", "program": "dft", "energy_above_hull_meV_per_atom": 62, "magnetic_order": "none"}, "notes_on_the_results": {"notes": ["Two bands meet at the valence top, to within 5 meV."]}, "run_times": {"this_property": ["r²SCAN+rVV10 single point with band energies, 2 runs (11 atoms, 48 k-points): 17 s (bands at 12 k-points) and 22 s (bands at 31 k-points) on 4 vCPUs (Intel Xeon).", "r²SCAN+rVV10 single point with band energies, 4 runs (11 atoms, 48 k-points): from 17 s (bands at 175 k-points) to 39 s (bands at 320 k-points) on 16 vCPUs (Intel Xeon), summing to 92 s.", "BoltzTraP2, band interpolation and Boltzmann transport (11 atoms, 9 bands, 358 irreducible k-points): 15 s on 4 vCPUs (Intel Xeon).", "Together these used 28 vCPU-minutes."]}}